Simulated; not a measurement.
{"formula": "Mg2ZnO3", "space_group": "P-3m1", "property": "Seebeck coefficient against doping and temperature", "of": {"carriers": "holes"}, "method": {"name": "Boltzmann equation at a constant relaxation time, on r²SCAN's bands with spin–orbit coupling", "program": "The DFT code and BoltzTraP2 26.3.1"}, "notes": ["BoltzTraP2 interpolated the bands from 203 k-points that symmetry leaves distinct, and misses further points near the edges by about 1 meV.", "Each mass is that of one parabolic band with as many holes and the same conductivity or Seebeck coefficient.", "The values without an axis are for grains of all orientations side by side.", "While one sign of carrier conducts, the coefficient depends on how the relaxation time changes with energy, and not on its length. The second set of values has scattering in proportion to the density of states, which in doped crystals missed measurements by more, nearly always falling short, and sometimes had the wrong sign.", "Doping only moves the Fermi level in the static crystal's bands, which is crude at 10²¹ per cm³. Phonon drag and polarons are left out, and whether the crystal can be so doped or so heated isn't calculated.", "The remaining notes are on the crystal's structure and ground state.", "The gap in r²SCAN is typically 20 to 30% too narrow, by our tests."], "caution": "Some of these results are doubtful; see the notes after them.", "values": {"net_doping_per_cm3": [1e+18, 1e+19, 1e+20, 1e+21], "seebeck_coefficient_microvolt_per_K": {"300 K": [691, 493, 298, 128], "600 K": [810, 612, 416, 233], "900 K": [885, 687, 490, 298]}, "seebeck_coefficient_with_scattering_by_density_of_states_microvolt_per_K": {"300 K": [628, 430, 238, 80], "600 K": [726, 527, 331, 147], "900 K": [793, 595, 398, 209]}, "seebeck_coefficient_by_axis_microvolt_per_K": {"a": {"300 K": [696, 498, 302, 130], "600 K": [800, 602, 404, 218], "900 K": [867, 669, 471, 279]}, "c": {"300 K": [663, 466, 270, 118], "600 K": [866, 668, 473, 307], "900 K": [950, 751, 554, 360]}}, "conductivity_over_relaxation_time_1e18_per_ohm_m_s": {"300 K": [0.01, 0.1, 1.0, 9.6], "600 K": [0.0092, 0.092, 0.92, 8.9], "900 K": [0.0083, 0.083, 0.83, 8.2]}, "conductivity_over_relaxation_time_by_axis_1e18_per_ohm_m_s": {"a": {"300 K": [0.013, 0.13, 1.3, 13], "600 K": [0.012, 0.12, 1.1, 11], "900 K": [0.0098, 0.098, 0.97, 9.4]}, "c": {"300 K": [0.0047, 0.047, 0.46, 3.4], "600 K": [0.0045, 0.045, 0.45, 4.5], "900 K": [0.0055, 0.055, 0.55, 5.7]}}, "fermi_level_below_the_valence_band_top_eV": {"300 K": [-0.14, -0.08, -0.02, 0.07], "600 K": [-0.35, -0.23, -0.11, 0.03], "900 K": [-0.58, -0.4, -0.22, -0.03]}, "conductivity_mass_in_electron_masses": {"300 K": [2.7, 2.8, 2.8, 2.9], "600 K": [3.1, 3.1, 3.1, 3.2], "900 K": [3.4, 3.4, 3.4, 3.5]}, "seebeck_mass_in_electron_masses": {"300 K": [4.6, 4.6, 4.6, 4.9], "600 K": [5.8, 5.8, 5.9, 6.4], "900 K": [6.9, 6.9, 7.0, 7.2]}, "highest_power_factor_over_relaxation_time_1e10_W_per_m_K2_s": {"300 K": 16, "600 K": 48, "900 K": 73}, "doping_at_that_power_factor_per_cm3": {"300 K": 1e+21, "600 K": 1e+21, "900 K": 1e+21}, "seebeck_coefficient_at_that_power_factor_microvolt_per_K": {"300 K": 128, "600 K": 233, "900 K": 298}, "gap_of_these_bands_eV": 3.89}, "structure": {"cell": {"a": 2.991, "c": 7.307}, "sites": [["Mg", "2d", "1/3", "2/3", 0.3341], ["Zn", "1a", 0, 0, 0], ["O", "1b", 0, 0, 0.5], ["O", "2d", "1/3", "2/3", 0.8283]], "relaxed_in": "r²SCAN", "starting_structure": "a calculated one from the Materials Project"}, "ground_state": {"method": "r²SCAN", "program": "dft", "energy_above_hull_meV_per_atom": 34, "magnetic_order": "none"}, "notes_on_the_results": {"notes": ["The bands have a gap of 3.89 eV, against a gap of 3.90 eV without spin–orbit coupling.", "Within 0.3 eV of their top, the valence bands have maxima at A (one valley, shared by 2 bands) and at L (3 valleys, 0.29 eV lower). Valleys with a barrier of under 15 meV between them count as one.", "The highest power factor is sought among the dopings of 10¹⁷ to 10²¹ per cm³ that give the coefficient the carriers' own sign, and leave the Fermi level within 0.5 eV of the gap. At 300, 600 and 900 K it is still rising at one of those limits.", "The remaining notes are on the crystal's structure and ground state.", "Learned potentials relaxed some other structures of this formula and put them higher, and DFT didn't calculate them, so one may still be lower."], "on_the_method": {"known_error": "In our only tests with gaps over 1 eV in r²SCAN, on three oxides and TiCoSb, whose gaps reach 2.2 eV, it fell short of all 14 measured coefficients, typically by a third."}}, "run_times": {"this_property": ["r²SCAN+SOC single point with band energies, 2 runs (6 atoms, 243 k-points): 10 s (bands at 24 k-points) and 14 s (bands at 78 k-points) on 4 vCPUs (AMD EPYC).", "r²SCAN+SOC single point with band energies (6 atoms, 243 k-points, bands at 125 k-points): 8 s on 16 vCPUs (AMD EPYC).", "BoltzTraP2, band interpolation and Boltzmann transport (6 atoms, 8 bands, 203 irreducible k-points): 12 s on 4 vCPUs (AMD EPYC).", "BoltzTraP2, band interpolation and search for valleys (6 atoms, 8 bands, 203 irreducible k-points): 6 s on 4 vCPUs (AMD EPYC).", "Together these used 4.9 vCPU-minutes."]}}